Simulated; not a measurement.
{"formula": "WB", "space_group": "Cmcm", "property": "electron–phonon coupling and superconductivity", "method": {"name": "Harmonic phonons and their coupling to the electrons by linear response in PBEsol, with spin–orbit coupling, and then the isotropic Eliashberg equations, with an assumed μ* of 0.13, the conventional value (arXiv:cond-mat/9604124), which we take at the phonons' root mean square energy", "program": "dft", "known_error": "In our tests on 11 heavy superconductors it gave 0.4 to 3.4 times the measured transition temperatures, and typically 0.8 times."}, "notes": ["The mesh of phonons stands for a supercell 13 Å wide. The electrons' smearing of 0.4 eV, with which the phonons were calculated, can hide a weak charge-density wave. For the sums over the Fermi surface, the phonons and their coupling were interpolated onto a much denser mesh.", "Our own script gets the gap at 0 K, which is Δ and not 2Δ, from the isotropic transition by Mitrović's fit, the coherence length from that gap, and the penetration depth from λ and the plasma energy, as means over directions for a crystal without defects.", "It's in PBEsol since the DFT code's linear response in r²SCAN doesn't take spin–orbit coupling.", "The remaining notes are on the crystal's structure and ground state.", "A real form can lie above another if it is made at high pressure or temperature. DFT can also misrank two forms, as r²SCAN puts rutile above anatase, and hcp Co above bcc."], "caution": "Some of these results are doubtful; see the notes after them.", "structure": {"cell": {"a": 3.161, "b": 8.456, "c": 3.096}, "sites": [["W", "4c", 0, 0.1446, 0.25], ["B", "4c", 0, 0.4387, 0.25]], "relaxed_in": "r²SCAN", "starting_structure": "a calculated one from the Materials Project"}, "values": {"electron_phonon_coupling_lambda": 0.68, "lambda_by_the_element_that_moves": {"W": 0.54, "B": 0.14}, "three_lowest_branches_share_of_lambda_percent": 43, "most_strongly_coupled_share_of_the_zone_that_gives_half_of_lambda_percent": 44, "superconducting_temperature_K": 5.9, "superconducting_temperature_at_other_mu_star_K": {"0.10": 8.0, "0.16": 4.1}, "superconducting_temperature_anisotropic_K": 6.2, "superconducting_temperature_by_mcmillans_formula_K": 6.7, "superconducting_temperature_by_allen_and_dynes_formula_K": 6.9, "superconducting_gap_meV": 0.91, "gap_spread_percent": 46, "london_penetration_depth_nm": 36, "coherence_length_nm": 95, "sommerfeld_coefficient_with_phonon_enhancement_mJ_per_K2_per_mol_of_formula_units": 3.3, "states_of_both_spins_at_fermi_level_per_eV_per_atom": 0.42, "plasma_energy_eV": 7.2, "root_mean_square_fermi_speed_1e6_m_per_s": 0.69, "coupling_weighted_logarithmic_mean_phonon_energy_meV": 23, "coupling_weighted_root_mean_square_phonon_energy_meV": 36, "lambda_times_mean_square_phonon_energy_meV2": 870, "phonon_energy_below_which_half_of_lambda_lies_meV": 19, "highest_phonon_energy_meV": 89}, "measured": ["The measured superconducting critical temperature is 2.8 K, by magnetic measurements (Kayhan et al., Solid State Sciences, 2012).", "Measured on WB (I41/amd): Sommerfeld coefficient 1.06 mJ/(K²·mol of atoms)."], "ground_state": {"method": "r²SCAN", "program": "dft", "energy_above_hull_meV_per_atom": 15, "magnetic_order": "none"}, "notes_on_the_results": {"notes": ["The values aren't for the structure given, but for the one to which it relaxes again in PBEsol without spin–orbit coupling, where its volume is 0.8% smaller.", "The density of states is averaged over much less than 0.1 eV, and a mean over that range differs from it.", "The anisotropic transition temperature is from equations that let the gap vary over the Fermi surface, and follow the density of states away from the Fermi level. At a quarter of that temperature, the middle 90% of the states at the Fermi level have gaps of 0.74 to 1.17 meV, a spread of 46% of their mean.", "With an eighth of the points on the mesh for the Fermi surface, λ comes out within 1%, and the transition within 0.1 K. The full mesh's density of states is within 3% of the converged one. The phonons' own mesh wasn't refined. At q = (0, 0, 0.5), q = (0, 1, 0.5) and q = (0.5, 0.5, 0) in the reciprocal axes of the cell that is given, where a distortion would double the primitive cell, the phonons are merely interpolated, so an instability there could be missed.", "The remaining notes are on the crystal's structure and ground state.", "The crystal lies 15 meV per atom above another structure of this formula, a measured one (COD 9008954) in space group I4_1/amd."]}, "run_times": {"this_property": ["PBEsol single point (4 atoms, 200 k-points): 5 s on 4 vCPUs (AMD EPYC).", "PBEsol relaxation (4 atoms, 864 k-points, 5 steps): 12 s on 4 vCPUs (AMD EPYC).", "PBEsol relaxation (4 atoms, 5,400 k-points, 5 steps): 12 s on 16 vCPUs (AMD EPYC).", "PBEsol+SOC DFPT electron–phonon coupling with its ground state, Boltzmann resistivity and Eliashberg equations (4 atoms, 972 k-points, 36-point q-mesh, 18,432-point fine k- and q-mesh): 49 min on 60 vCPUs (Intel Xeon).", "Together these used 49 vCPU-hours."]}}